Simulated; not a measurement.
{"formula": "Na2ZnPtO4", "space_group": "P2/m", "property": "electric field gradients and quadrupole couplings", "method": {"name": "r²SCAN", "program": "dft", "known_error": "In our tests on 74 crystals, 83 quadrupole couplings of various elements lay typically 10% from the measured ones, and within 25% four times in five, though small ones can be far off."}, "notes": ["The gradients are for atoms at rest. Vzz is the tensor's principal value of largest size. A coupling is the size of eQVzz/h, for the isotope's tabulated quadrupole moment Q (Stone, IAEA, INDC(NDS)-0833, 2021). A site's number counts its element's sites in the structure's order.", "Spin–orbit coupling is left out, which can move the gradients at and beside Pt. In our tests it moved some heavy elements' by next to nothing, and Bi's in Bi₂Se₃ by over half.", "The remaining notes are on the crystal's structure and ground state.", "The gap of an oxide of Zn, Cd, In or tetravalent Sn in r²SCAN is often half the real one."], "caution": "Some of these results are doubtful; see the notes after them.", "values": {"sites": {"Na1": {"Vzz_1e21_V_per_m2": -0.45, "asymmetry": 0.92, "Vzz_axis": "at 65° to its shortest bond (to O)", "isotope": "23Na", "quadrupole_coupling_size_MHz": 1.14, "highest_NQR_line_MHz": 0.645}, "Na2": {"Vzz_1e21_V_per_m2": -0.99, "asymmetry": 0.55, "Vzz_axis": "at 54° to its shortest bond (to O)", "isotope": "23Na", "quadrupole_coupling_size_MHz": 2.5, "highest_NQR_line_MHz": 1.31}, "Zn": {"Vzz_1e21_V_per_m2": 6.14, "asymmetry": 0.15, "isotope": "67Zn", "quadrupole_coupling_size_MHz": 18.1, "highest_NQR_line_MHz": 5.41}, "Pt": {"Vzz_1e21_V_per_m2": null}, "O1": {"Vzz_1e21_V_per_m2": 11.5, "asymmetry": 0.17, "isotope": "17O", "quadrupole_coupling_size_MHz": 7.09, "highest_NQR_line_MHz": 2.12}, "O2": {"Vzz_1e21_V_per_m2": -12.0, "asymmetry": 0.46, "isotope": "17O", "quadrupole_coupling_size_MHz": 7.41, "highest_NQR_line_MHz": 2.14}}}, "structure": {"cell": {"a": 5.422, "b": 3.099, "c": 5.525, "beta": 109.46}, "sites": [["Na", "1a", 0, 0, 0], ["Na", "1e", 0.5, 0.5, 0], ["Zn", "1f", 0, 0.5, 0.5], ["Pt", "1g", 0.5, 0, 0.5], ["O", "2m", 0.2448, 0, 0.7037], ["O", "2n", 0.2826, 0.5, 0.2964]], "relaxed_in": "r²SCAN", "starting_structure": "a calculated one, made by putting other elements into a structure from the Materials Project or the Crystallography Open Database and relaxing it with the learned potential PET-OMat"}, "ground_state": {"method": "r²SCAN", "program": "dft", "energy_above_hull_meV_per_atom": 19, "magnetic_order": "none"}, "notes_on_the_results": {"notes": ["In 10²¹ V/m², Vzz comes out as −18.6 (asymmetry 0.26) at Pt. That isn't given as a value, since it's what is left of large parts that cancel, on which our codes have disagreed.", "Where the asymmetry is near 1, Vzz's sign and axis say little."]}, "run_times": {"this_property": ["r²SCAN single point with electric field gradients (8 atoms, 420 k-points): 11 s on 4 vCPUs (Intel Xeon)."]}}